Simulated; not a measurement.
{"formula": "CuScTe2", "space_group": "R3m", "property": "band gap under pressure", "method": {"name": "r²SCAN+rVV10, from cells of slightly less and more volume with the shape and atoms relaxed, at 0 K", "program": "dft", "known_error": "In our tests of r²SCAN on nine mostly stiff crystals without moments, the gap's dE/d ln V was on average 1.0 eV from the measured one and its dE/dP 7 meV per GPa, though a soft crystal's error per GPa can be many times that."}, "notes": ["The remaining notes are on the crystal's structure and ground state.", "r²SCAN+rVV10 puts Cu's and Ag's filled d levels too high, so such a compound's gap is typically 0.6 to 1.1 eV too narrow, and can close.", "With spin–orbit coupling a gap in r²SCAN+rVV10 is usually too narrow, so it needn't be nearer the real one than the gap without."], "caution": "Some of these results are doubtful; see the notes after them.", "values": {"gap_slope_with_pressure_meV_per_GPa": -55.9, "gap_slope_with_log_volume_eV": 3.45, "least_direct_gap_slope_with_log_volume_eV": 1.88, "hydrostatic_bulk_modulus_GPa": 61.7}, "structure": {"cell": {"a": 4.172, "c": 20.705}, "sites": [["Cu", "3a", 0, 0, 0], ["Sc", "3a", 0, 0, 0.135], ["Te", "3a", 0, 0, 0.3793], ["Te", "3a", 0, 0, 0.8772]], "relaxed_in": "r²SCAN+rVV10", "starting_structure": "a guess, made by putting other elements into another crystal's structure, and relaxing or resizing it with learned potentials"}, "ground_state": {"method": "r²SCAN+rVV10", "program": "dft", "energy_above_hull_meV_per_atom": 8, "band_gap_eV": 0.17, "band_gap_with_spin_orbit_eV": 0.0, "magnetic_order": "none"}, "notes_on_the_results": {"notes": ["With 1% less and more volume (steps of 0.01 in ln V), and the shape and atoms relaxed, the pressure changes by +0.63 and −0.60 GPa, which is a bulk modulus of 61.7 GPa. Each 1% of volume changes a by 0.40% and c by 0.20%.", "The r²SCAN+rVV10 gap changes by −35 meV when squeezed and by +34 meV when stretched, so dE/d ln V is 3.45 eV and dE/dP is −55.9 meV per GPa.", "The least direct gap changes by −19 meV when squeezed and by +18 meV when stretched, so its dE/d ln V is 1.88 eV and its dE/dP is −30.5 meV per GPa.", "Spin–orbit coupling closes the gap in r²SCAN+rVV10, so these values, which leave it out, may be far off."]}, "run_times": {"this_property": ["r²SCAN+rVV10 relaxation in a fixed cell, 5 runs (4 atoms, 392 k-points): from 11 s (1 step) to 24 s (4 steps) on 4 vCPUs (AMD EPYC), summing to 89 s.", "r²SCAN+rVV10 single point with band energies, 3 runs (4 atoms, 256 k-points, bands at 150 k-points): 14 to 15 s each on 4 vCPUs (AMD EPYC), summing to 43 s.", "Together these used 8.8 vCPU-minutes."]}}